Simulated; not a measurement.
{"formula": "Ti2Pd8Au", "space_group": "C2/m", "property": "plasma frequency and Fermi velocity", "method": {"name": "r²SCAN", "program": "The DFT code and BoltzTraP2 26.3.1", "known_error": "In our tests on 28 metals, its plasma frequencies missed the measured ones by 13% in the median and were mostly too high, most of all in the magnets Fe and FeSn, at 1.7 and 2.6 times the measured."}, "notes": ["BoltzTraP2 interpolated the bands from 2740 irreducible k-points. The sums over the Fermi surface are at 300 K, without spin–orbit coupling. The plasma frequency is Drude's, unscreened. All electrons are taken to have one mean free path λ, which isn't calculated. Correlations that make electrons heavier are left out."], "structure": {"cell": {"a": 14.043, "b": 3.938, "c": 6.353, "beta": 107.27}, "sites": [["Ti", "4i", 0.2811, 0, 0.3359], ["Pd", "4i", 0.1004, 0, 0.4602], ["Pd", "4i", 0.1804, 0, 0.9121], ["Pd", "4i", 0.3501, 0, 0.7879], ["Pd", "4i", 0.4544, 0, 0.2755], ["Au", "2a", 0, 0, 0]], "relaxed_in": "r²SCAN", "starting_structure": "a calculated one from the Alexandria database"}, "values": {"plasma_frequency_eV": 3.46, "rms_fermi_velocity_1e5_m_per_s": 3.47, "resistivity_times_mean_free_path_1e-16_ohm_m2": 15.6, "lowest_plasma_frequency_eV": 3.31, "highest_plasma_frequency_eV": 3.54, "resistivity_times_mean_free_path_along_best_axis_1e-16_ohm_m2": 13.9, "resistivity_times_mean_free_path_along_worst_axis_1e-16_ohm_m2": 17.3}, "ground_state": {"method": "r²SCAN", "program": "dft", "energy_above_hull_meV_per_atom": 64, "magnetic_order": "none"}, "notes_on_the_results": {"notes": ["The plasma frequency is 3.54 eV at 32° from the normal to the ab plane, 3.53 along b and 3.31 at 11° from [10−1], with a root mean square of 3.46. On their own k-mesh, these sums have 0.58 states per eV and atom at the Fermi level.", "The resistivity times λ is 13.9 × 10⁻¹⁶ Ω m² along b, 15.9 at 21° from the normal to the ab plane and 17.3 along [10−1], with a harmonic mean of 15.6."]}, "run_times": {"this_property": ["r²SCAN single point with band energies, 11 runs (11 atoms, 288 k-points): from 10 s (bands at 128 k-points) to 25 s (bands at 685 k-points) on 16 vCPUs, summing to 3.4 min.", "BoltzTraP2, band interpolation and Boltzmann transport, 4 runs (11 atoms, 6 bands): from 3 s (128 irreducible k-points) to 37 s (2,740 irreducible k-points) on 4 vCPUs (AMD EPYC), summing to 49 s.", "Together these used 58 vCPU-minutes."]}}